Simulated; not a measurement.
{"formula": "Cs2KCl3", "space_group": "P-3m1", "property": "electric field gradients and quadrupole couplings", "method": {"name": "r²SCAN+rVV10", "program": "dft", "known_error": "In our tests on 74 crystals, 83 quadrupole couplings of various elements lay typically 10% from the measured ones, and within 25% four times in five, though small ones can be far off."}, "notes": ["The gradients are for atoms at rest. Vzz is the tensor's principal value of largest size. A coupling is the size of eQVzz/h, for the isotope's tabulated quadrupole moment Q (Stone, IAEA, INDC(NDS)-0833, 2021). A site's number counts its element's sites in the structure's order.", "The remaining notes are on the crystal's structure and ground state.", "The gap of a halide in r²SCAN+rVV10 is typically 25 to 35% too narrow, by our tests."], "caution": "The crystal's structure or ground state is in some doubt; see the notes after the results.", "values": {"sites": {"Cs": {"Vzz_1e21_V_per_m2": -4.18, "asymmetry": 0.0, "isotope": "133Cs", "quadrupole_coupling_size_MHz": 0.347, "highest_NQR_line_MHz": 0.074}, "K": {"Vzz_1e21_V_per_m2": 1.02, "asymmetry": 0.0, "isotope": "39K", "quadrupole_coupling_size_MHz": 1.48, "highest_NQR_line_MHz": 0.741}, "Cl1": {"Vzz_1e21_V_per_m2": 0.44, "asymmetry": 0.0, "Vzz_axis": "along c", "isotope": "35Cl", "quadrupole_coupling_size_MHz": 0.87, "highest_NQR_line_MHz": 0.435}, "Cl2": {"Vzz_1e21_V_per_m2": -0.31, "asymmetry": 0.0, "Vzz_axis": "along c", "isotope": "35Cl", "quadrupole_coupling_size_MHz": 0.62, "highest_NQR_line_MHz": 0.31}}}, "structure": {"cell": {"a": 4.689, "c": 11.783}, "sites": [["Cs", "2d", "1/3", "2/3", 0.3207], ["K", "1a", 0, 0, 0], ["Cl", "1b", 0, 0, 0.5], ["Cl", "2d", "1/3", "2/3", 0.8589]], "relaxed_in": "r²SCAN+rVV10", "starting_structure": "a calculated one from the Open Quantum Materials Database"}, "ground_state": {"method": "r²SCAN+rVV10", "program": "dft", "energy_above_hull_meV_per_atom": 37, "magnetic_order": "none"}, "notes_on_the_results": {"notes": ["By Löwdin's projections, Cl1's p orbital along the axis of Vzz holds 1.82 electrons, and the two across it 1.83 each on average; Cl2's p orbital along the axis of Vzz holds 1.88 electrons, and the two across it 1.88 each on average. These counts move charge from anions to cations, so they compare only between sites with like neighbours, and to about 0.03 electron. In our tests an imbalance of under 0.2 electron followed the gradient poorly.", "The remaining notes are on the crystal's structure and ground state.", "Learned potentials relaxed some other structures of this formula and put them higher, and DFT didn't calculate them, so one may still be lower."]}, "run_times": {"this_property": ["r²SCAN+rVV10 single point with electric field gradients (6 atoms, 243 k-points): 15 s on 4 vCPUs (Intel Xeon).", "r²SCAN+rVV10 single point (6 atoms, 243 k-points): 14 s on 4 vCPUs (Intel Xeon).", "Together these used 1.9 vCPU-minutes."]}}